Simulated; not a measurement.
{"formula": "CaInF3", "space_group": "R3m", "property": "electric field gradients and quadrupole couplings", "method": {"name": "r²SCAN", "program": "dft", "known_error": "In our tests on 74 crystals, 83 quadrupole couplings of various elements lay typically 10% from the measured ones, and within 25% four times in five, though small ones can be far off."}, "notes": ["The gradients are for atoms at rest. Vzz is the tensor's principal value of largest size. A coupling is the size of eQVzz/h, for the isotope's tabulated quadrupole moment Q (Stone, IAEA, INDC(NDS)-0833, 2021).", "Spin–orbit coupling is left out, which can move the gradients at and beside In. In our tests it moved some heavy elements' by next to nothing, and Bi's in Bi₂Se₃ by over half.", "The remaining notes are on the crystal's structure and ground state.", "The gap of a halide in r²SCAN is typically 25 to 35% too narrow, by our tests."], "caution": "Some of these results are doubtful; see the notes after them.", "values": {"sites": {"Ca": {"Vzz_1e21_V_per_m2": 1.66, "asymmetry": 0.0, "isotope": "43Ca", "quadrupole_coupling_size_MHz": 1.64, "highest_NQR_line_MHz": 0.351}, "In": {"Vzz_1e21_V_per_m2": -13.6, "asymmetry": 0.0, "Vzz_axis": "along c", "isotope": "115In", "quadrupole_coupling_size_MHz": 255, "highest_NQR_line_MHz": 42.5}, "F": {"Vzz_1e21_V_per_m2": -2.51, "asymmetry": 0.95}}}, "structure": {"cell": {"a": 6.429, "c": 7.362}, "sites": [["Ca", "3a", 0, 0, 0], ["In", "3a", 0, 0, 0.4591], ["F", "9b", 0.188, 0.812, 0.8898]], "relaxed_in": "r²SCAN", "starting_structure": "a calculated one from the Alexandria database"}, "ground_state": {"method": "r²SCAN", "program": "dft", "energy_above_hull_meV_per_atom": 104, "magnetic_order": "none"}, "notes_on_the_results": {"notes": ["By Löwdin's projections, In's p orbital along the axis of Vzz holds 0.37 electrons, and the two across it 0.19 each on average. These counts move charge from anions to cations, so they compare only between sites with like neighbours, and to about 0.03 electron. In our tests an imbalance of under 0.2 electron followed the gradient poorly.", "Where the asymmetry is near 1, Vzz's sign and axis say little."]}, "run_times": {"this_property": ["r²SCAN single point with electric field gradients (5 atoms, 500 k-points): 9 s on 4 vCPUs (AMD EPYC).", "r²SCAN single point (5 atoms, 500 k-points): 8 s on 4 vCPUs (AMD EPYC).", "Together these used 68 vCPU-seconds."]}}